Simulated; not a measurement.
{"subject": "A step of wet etching: the Si–Si bond of SiF₃–Si(SiH₃)(GeH₃)₂, attacked in water by F⁻, with 3 further water molecules", "context": "The cluster is a free molecule that stands for one site of SiGe, with no lattice to hold it. The etchant is met in ammonium fluoride and buffered HF. Clusters and etchants are crossed systematically, so this needn't be a workable etch, and one step's rate isn't a film's etch rate.", "cluster_smiles": "F[Si:1](F)(F)[Si:2]([SiH3])([GeH3])[GeH3]", "etchant_smiles": "[F-:3]", "numbered_atoms": "1 is the centre, 2 leaves it, and 3 or an atom like it attacks. Protons on N, O, S and halogens are free to move, so the names are of the starting forms.", "total_charge": -1, "method": {"search": "A learned potential (OrbMol-v2), with a correction for the solvent that we fitted to DFT, searched at random for the complexes, intermediates and saddles, with protons passing directly or by way of the other molecules. It kept only paths on which the named etchant breaks the named bond, though a water may bind the centre too, and which leave the cluster's other bonds whole. So an attack by another of the molecules, on another bond or on a capping group may be faster. Most of that search ran on a quicker network that we taught to copy the potential, which then refined the lowest. All structures are closed shells, so no path by way of radicals, or of the solid's own electrons and holes, was searched.", "structures_and_vibrations": "B3LYP-D4 in PySCF, in a C-PCM continuum of water with SMD's radii (but at least 2 Å for metals), then converged the lowest candidates, followed each saddle downhill to both its ends by relaxations in short steps, and gave the vibrations, by differences of its forces. Its basis is def2-SVP on H to F, and def2-TZVP on heavier atoms without the main groups' f functions, with diffuse functions on N, chalcogens and halogens. Every structure, vibration and energy here is from DFT or beyond. ", "energies": "Final energies are single points by PySCF, in the def2-TZVPD basis with density fitting, in SMD's continuum of water at 25 °C, with SMD18's radii for Br and I and at least 2 Å for each metal. Elements past Kr have def2's scalar-relativistic core potentials, and there is no other relativity, no spin–orbit coupling and no counterpoise correction. The second continuum is C-PCM, with 1.2 times the van der Waals radii (1.32 Å for H, and at least 2.4 Å for metals) and no surface tensions. The values in a vacuum are on the same structures. There most ions with two or more negative charges don't bind their last electrons, which only the basis holds in. CCSD(T) is a composite estimate of its basis limit in a vacuum, with ωB97M-V's solvation energy added: Hartree–Fock in quadruple zeta, MP2's correlation extrapolated from triple and quadruple zeta (both by PySCF), and Psi4's DLPNO-CCSD(T) less its local MP2 in triple zeta, with its normal cut-offs, but for a tight one on pairs and looser ones on triples. The bases are jun-cc-pV(n+d)Z for H, B to F and Al to Cl, cc-pwCVnZ for the d block, and aug-cc-pwCVnZ less its highest diffuse shell for the heavier p block, with core potentials from Cu on. The d block's outer cores and the heavier p block's d shells are correlated, and other cores are frozen. On 14 small reactions of ours, the local approximation was 0.014 eV (0.6% of their mean size) from canonical CCSD(T) on average, and at most 0.04 eV (3%), and bound every complex a little too weakly.", "charges_and_bond_orders": "Charges, Wiberg's bond orders (both in intrinsic atomic orbitals) and frontier levels are ωB97M-V's in SMD. Atoms are numbered by their lines in that point's own structure, and angles are in degrees.", "free_energies": "A free energy adds to each method's energy the zero-point and thermal terms of a rigid rotor and harmonic oscillator, with Grimme's free-rotor entropy for soft modes, at 1 mol/L. Each state is the lowest arrangement that was found for it, with no symmetry number or entropy of conformers, so values are for one bond. Changes of conformer and of hydrogen bonds, the moves of protons away from an intermediate's centre or within the reactants' and products' complexes, and a metal's uptake of water are all taken to be fast.", "barriers_and_rates": "The barrier is the largest rise in free energy along the path, from the separate reactants, their complex, or any intermediate that is reached before that rise's top. B3LYP-D4, with estimated thermal terms, judges which minima off the path are so reached. But where such a minimum seemed deep enough to raise the barrier, and its way in lay within about 30 kJ/mol of that top, ωB97M-V at 25 °C settles it for all methods. Every method's barrier is along the path that is lowest by ωB97M-V, which needn't be its own lowest. Rates are Eyring's, with no tunnelling or recrossing. The continuum is that of pure water at 25 °C at every temperature, which is a rough stand-in for a hot or concentrated bath, and its own entropy is counted in the energy. Bringing molecules together costs a gas's entropy here, so a barrier from the separate reactants probably grows too fast with temperature, by roughly 15 kJ/mol in 100 K, and these rates give no reliable activation energy."}, "known_errors": "These calculations missed their check against measurements, in every method. On 31 measured rates of molecules in water, ωB97M-V's barriers are 13 kJ/mol (17%) off on average, which is over a hundredfold in rate. It orders 49 of 53 clearly different pairs of molecules' rates rightly, but its differences are about as far off as the measured ones are large. Against 19 etch rates of Si, Ge and their compounds, each taken as one site's barrier, it's 27 kJ/mol (30%) off, and orders only 16 of 21 clear pairs rightly, so it doesn't predict selectivities. Its 22 activation energies are 30 kJ/mol (51%) too low on average. No molecule tested an oxidation, fluoride's attack on Si, or any bond of Si or Ge but Si–O, and nothing tested HfO₂, ZrO₂, a low-k film or any III–V compound but AlN. For Si–Si and Si–H bonds, ωB97M-V's barriers are 4 kJ/mol (5%) off on average against five etch rates of silicon, in baths with no oxidant. In our own tests, three new searches in place of the one, with an earlier and less thorough way of following them up, moved 102 barriers by 4 kJ/mol (6%) on average, 13 of them by over 10, and by at most 26. Converging and vibrating the structures again in a triple-zeta basis on every atom moved 21 smaller cases' barriers by 1.2 kJ/mol (1.4%) on average, and by at most 4. The forces leave out the grid's response. Adding it, on a finer grid, moved 34 structures' free energies by 0.3 kJ/mol on average (0.4% of a typical barrier), and by at most 3.", "separate_reactants": {"about": "The zero of every level is the cluster alone at 1 mol/L, and the etchant together with its waters at 1 mol/L, each in the continuum.", "cluster": {"centre": "Si2", "centre's_charge": 1.71, "centre's_neighbours": [{"atoms": "Si2–Si5", "group": "Si(Ge)(Ge)(Si), which leaves", "length_ang": 2.312, "bond_order": 0.93, "charge": -0.2}, {"atoms": "Si2–F1", "group": "F", "length_ang": 1.607, "bond_order": 0.65, "charge": -0.57, "hydrogen_bonds_accepted": 0, "angle_from_the_leaving_atom": 114}, {"atoms": "Si2–F3", "group": "F", "length_ang": 1.607, "bond_order": 0.65, "charge": -0.58, "hydrogen_bonds_accepted": 0, "angle_from_the_leaving_atom": 114}, {"atoms": "Si2–F4", "group": "F", "length_ang": 1.607, "bond_order": 0.65, "charge": -0.58, "hydrogen_bonds_accepted": 0, "angle_from_the_leaving_atom": 114}], "highest_filled_eV": -9.778, "lowest_empty_eV": 0.845, "imaginary_modes_counted_as_real_per_cm": ["30i"]}, "etchant_with_its_waters": {"molecules": "F⁻ + 3 H₂O", "highest_filled_eV": -11.043, "imaginary_modes_counted_as_real_per_cm": ["44i"]}}, "mechanism": "associative: the centre takes a new group, and the bond breaks afterwards", "lowest_path_found": [{"point": "held point 1", "what": "No lower saddle was found for this part, in which Si2–F9 forms. In its place this is the structure relaxed with Si2–F9 held apart, from which DFT falls to the bonded side when it's let go.", "force_left_on_that_bond_eV_per_ang": 0.13, "free_energy_at_25_C_kJ_per_mol": {"ωB97M-V": 27.8, "PBE0-D3(BJ)": 35.3, "r²SCAN-D4": 28.0, "LC-ωPBE-D3(BJ)": 33.1, "ωB97M-V in C-PCM": 33.9}, "energy_without_thermal_terms_by_ωB97M-V_kJ_per_mol": -36.1, "centre": "Si2", "centre's_charge": 1.71, "centre's_neighbours": [{"atoms": "Si2–Si5", "group": "Si(Ge)(Ge)(Si), which leaves", "length_ang": 2.317, "bond_order": 0.93, "charge": -0.17}, {"atoms": "Si2–F1", "group": "F", "length_ang": 1.61, "bond_order": 0.64, "charge": -0.57, "hydrogen_bonds_accepted": 0, "angle_from_the_leaving_atom": 115}, {"atoms": "Si2–F3", "group": "F", "length_ang": 1.606, "bond_order": 0.65, "charge": -0.57, "hydrogen_bonds_accepted": 0, "angle_from_the_leaving_atom": 117}, {"atoms": "Si2–F4", "group": "F", "length_ang": 1.612, "bond_order": 0.64, "charge": -0.58, "hydrogen_bonds_accepted": 0, "angle_from_the_leaving_atom": 113}, {"atoms": "Si2–F9", "group": "F", "length_ang": 3.276, "bond_order": 0, "charge": -0.67, "hydrogen_bonds_accepted": 3, "angle_from_the_leaving_atom": 64}]}, {"point": "intermediate 1", "what": "an adduct", "molecules": "Ge₂Si₃H₉F₄⁻ + 3 H₂O", "free_energy_at_25_C_kJ_per_mol": {"ωB97M-V": -26.8, "PBE0-D3(BJ)": -19.4, "r²SCAN-D4": -26.2, "LC-ωPBE-D3(BJ)": -19.9, "ωB97M-V in C-PCM": -28.5}, "energy_without_thermal_terms_by_ωB97M-V_kJ_per_mol": -98.1, "centre": "Si2", "centre's_charge": 1.73, "centre's_neighbours": [{"atoms": "Si2–Si5", "group": "Si(Ge)(Ge)(Si), which leaves", "length_ang": 2.347, "bond_order": 0.86, "charge": -0.2}, {"atoms": "Si2–F1", "group": "F", "length_ang": 1.706, "bond_order": 0.5, "charge": -0.65, "hydrogen_bonds_accepted": 0, "angle_from_the_leaving_atom": 90}, {"atoms": "Si2–F3", "group": "F", "length_ang": 1.653, "bond_order": 0.58, "charge": -0.58, "hydrogen_bonds_accepted": 1, "angle_from_the_leaving_atom": 126}, {"atoms": "Si2–F4", "group": "F", "length_ang": 1.643, "bond_order": 0.6, "charge": -0.6, "hydrogen_bonds_accepted": 0, "angle_from_the_leaving_atom": 122}, {"atoms": "Si2–F9", "group": "F", "length_ang": 1.734, "bond_order": 0.47, "charge": -0.62, "hydrogen_bonds_accepted": 1, "angle_from_the_leaving_atom": 92}], "imaginary_modes_counted_as_real_per_cm": ["17i"]}, {"point": "saddle 1", "what": "Between the two ends of its descents, Si2–O10 forms.", "unstable_mode_per_cm": "76i", "that_mode_mostly_changes": ["Si2–O10"], "free_energy_at_25_C_kJ_per_mol": {"ωB97M-V": -4.6, "PBE0-D3(BJ)": 9.1, "r²SCAN-D4": -2.2, "LC-ωPBE-D3(BJ)": 7.4, "ωB97M-V in C-PCM": -16.0}, "energy_without_thermal_terms_by_ωB97M-V_kJ_per_mol": -78.8, "centre": "Si2", "centre's_charge": 1.72, "centre's_neighbours": [{"atoms": "Si2–Si5", "group": "Si(Ge)(Ge)(Si), which leaves", "length_ang": 2.36, "bond_order": 0.83, "charge": -0.15}, {"atoms": "Si2–F1", "group": "F", "length_ang": 1.654, "bond_order": 0.56, "charge": -0.62, "hydrogen_bonds_accepted": 0, "angle_from_the_leaving_atom": 106}, {"atoms": "Si2–F3", "group": "F", "length_ang": 1.738, "bond_order": 0.47, "charge": -0.61, "hydrogen_bonds_accepted": 1, "angle_from_the_leaving_atom": 89}, {"atoms": "Si2–F4", "group": "F", "length_ang": 1.66, "bond_order": 0.58, "charge": -0.61, "hydrogen_bonds_accepted": 0, "angle_from_the_leaving_atom": 153}, {"atoms": "Si2–F9", "group": "F", "length_ang": 1.702, "bond_order": 0.51, "charge": -0.64, "hydrogen_bonds_accepted": 0, "angle_from_the_leaving_atom": 91}, {"atoms": "Si2–O10", "group": "OH₂", "length_ang": 2.655, "bond_order": 0.11, "charge": -0.78, "hydrogen_bonds_accepted": 0, "angle_from_the_leaving_atom": 77}], "other_imaginary_modes_counted_as_real_per_cm": ["8i"]}, {"point": "intermediate 2", "what": "an adduct", "molecules": "Ge₂Si₃H₁₁OF₄⁻ + 2 H₂O", "free_energy_at_25_C_kJ_per_mol": {"ωB97M-V": -15.9, "PBE0-D3(BJ)": -4.3, "r²SCAN-D4": -16.5, "LC-ωPBE-D3(BJ)": -5.7, "ωB97M-V in C-PCM": -18.6}, "energy_without_thermal_terms_by_ωB97M-V_kJ_per_mol": -99.8, "centre": "Si2", "centre's_charge": 1.75, "centre's_neighbours": [{"atoms": "Si2–Si5", "group": "Si(Ge)(Ge)(Si), which leaves", "length_ang": 2.418, "bond_order": 0.74, "charge": -0.2}, {"atoms": "Si2–F1", "group": "F", "length_ang": 1.692, "bond_order": 0.52, "charge": -0.64, "hydrogen_bonds_accepted": 0, "angle_from_the_leaving_atom": 92}, {"atoms": "Si2–F3", "group": "F", "length_ang": 1.707, "bond_order": 0.49, "charge": -0.65, "hydrogen_bonds_accepted": 0, "angle_from_the_leaving_atom": 89}, {"atoms": "Si2–F4", "group": "F", "length_ang": 1.723, "bond_order": 0.47, "charge": -0.62, "hydrogen_bonds_accepted": 1, "angle_from_the_leaving_atom": 92}, {"atoms": "Si2–F9", "group": "F", "length_ang": 1.69, "bond_order": 0.53, "charge": -0.64, "hydrogen_bonds_accepted": 0, "angle_from_the_leaving_atom": 177}, {"atoms": "Si2–O12", "group": "OH₂", "length_ang": 1.984, "bond_order": 0.34, "charge": -0.7, "hydrogen_bonds_accepted": 0, "angle_from_the_leaving_atom": 92}]}, {"point": "saddle 2", "what": "Between the two ends of its descents, Si2–Si5 breaks and H27 moves from O12 to O11.", "unstable_mode_per_cm": "38i", "that_mode_mostly_changes": ["Si2–Si5", "O11–H27"], "free_energy_at_25_C_kJ_per_mol": {"ωB97M-V": 21.0, "PBE0-D3(BJ)": 30.0, "r²SCAN-D4": 14.0, "LC-ωPBE-D3(BJ)": 48.3, "ωB97M-V in C-PCM": 11.8}, "energy_without_thermal_terms_by_ωB97M-V_kJ_per_mol": -54.1, "centre": "Si2", "centre's_charge": 2.05, "centre's_neighbours": [{"atoms": "Si2–Si5", "group": "Si(Ge)(Ge)(Si), which leaves", "length_ang": 3.569, "bond_order": 0.08, "charge": -0.43}, {"atoms": "Si2–F1", "group": "F", "length_ang": 1.622, "bond_order": 0.6, "charge": -0.6, "hydrogen_bonds_accepted": 0, "angle_from_the_leaving_atom": 173}, {"atoms": "Si2–F3", "group": "F", "length_ang": 1.654, "bond_order": 0.56, "charge": -0.62, "hydrogen_bonds_accepted": 0, "angle_from_the_leaving_atom": 74}, {"atoms": "Si2–F4", "group": "F", "length_ang": 1.65, "bond_order": 0.56, "charge": -0.62, "hydrogen_bonds_accepted": 0, "angle_from_the_leaving_atom": 87}, {"atoms": "Si2–F9", "group": "F", "length_ang": 1.646, "bond_order": 0.59, "charge": -0.6, "hydrogen_bonds_accepted": 0, "angle_from_the_leaving_atom": 78}, {"atoms": "Si2–O12", "group": "OH₂", "length_ang": 1.771, "bond_order": 0.52, "charge": -0.72, "hydrogen_bonds_accepted": 0, "angle_from_the_leaving_atom": 77}], "other_changing_bonds": [{"atoms": "O11–H27", "length_ang": 1.343, "bond_order": 0.3}, {"atoms": "O12–H27", "length_ang": 1.101, "bond_order": 0.52}]}, {"point": "intermediate 3", "what": "an intermediate with the bond broken and a new group on the centre", "molecules": "SiHOF₄⁻ + Ge₂Si₂H₉⁻ + H₃O⁺ + H₂O", "free_energy_at_25_C_kJ_per_mol": {"ωB97M-V": 5.0, "PBE0-D3(BJ)": 8.3, "r²SCAN-D4": -6.9, "LC-ωPBE-D3(BJ)": 28.9, "ωB97M-V in C-PCM": -2.5}, "energy_without_thermal_terms_by_ωB97M-V_kJ_per_mol": -73.0, "centre": "Si2", "centre's_charge": 2.06, "centre's_neighbours": [{"atoms": "Si2–Si5", "group": "Si(Ge)(Ge)(Si), which leaves", "length_ang": 4.996, "bond_order": 0, "charge": -0.4}, {"atoms": "Si2–F1", "group": "F", "length_ang": 1.686, "bond_order": 0.53, "charge": -0.64, "hydrogen_bonds_accepted": 0, "angle_from_the_leaving_atom": 98}, {"atoms": "Si2–F3", "group": "F", "length_ang": 1.632, "bond_order": 0.6, "charge": -0.6, "hydrogen_bonds_accepted": 0, "angle_from_the_leaving_atom": 171}, {"atoms": "Si2–F4", "group": "F", "length_ang": 1.631, "bond_order": 0.6, "charge": -0.6, "hydrogen_bonds_accepted": 0, "angle_from_the_leaving_atom": 67}, {"atoms": "Si2–F9", "group": "F", "length_ang": 1.7, "bond_order": 0.5, "charge": -0.62, "hydrogen_bonds_accepted": 1, "angle_from_the_leaving_atom": 82}, {"atoms": "Si2–O11", "group": "OH", "length_ang": 1.674, "bond_order": 0.67, "charge": -0.86, "hydrogen_bonds_accepted": 1, "angle_from_the_leaving_atom": 55}]}, {"point": "saddle 3", "what": "Between the two ends of its descents, H27 moves from O12 to Si5.", "unstable_mode_per_cm": "289i", "that_mode_mostly_changes": ["Si5–H27", "O12–H27"], "free_energy_at_25_C_kJ_per_mol": {"ωB97M-V": 0.9, "PBE0-D3(BJ)": 3.8, "r²SCAN-D4": -13.5, "LC-ωPBE-D3(BJ)": 23.2, "ωB97M-V in C-PCM": -8.4}, "energy_without_thermal_terms_by_ωB97M-V_kJ_per_mol": -68.5, "note": "By ωB97M-V, with the thermal terms, it lies under a neighbouring minimum, and so is no barrier from that side.", "centre": "Si2", "centre's_charge": 2.05, "centre's_neighbours": [{"atoms": "Si2–Si5", "group": "Si(Ge)(Ge)(Si), which leaves", "length_ang": 4.789, "bond_order": 0, "charge": -0.34}, {"atoms": "Si2–F1", "group": "F", "length_ang": 1.686, "bond_order": 0.53, "charge": -0.64, "hydrogen_bonds_accepted": 0, "angle_from_the_leaving_atom": 81}, {"atoms": "Si2–F3", "group": "F", "length_ang": 1.633, "bond_order": 0.6, "charge": -0.6, "hydrogen_bonds_accepted": 0, "angle_from_the_leaving_atom": 72}, {"atoms": "Si2–F4", "group": "F", "length_ang": 1.632, "bond_order": 0.6, "charge": -0.6, "hydrogen_bonds_accepted": 0, "angle_from_the_leaving_atom": 168}, {"atoms": "Si2–F9", "group": "F", "length_ang": 1.704, "bond_order": 0.5, "charge": -0.62, "hydrogen_bonds_accepted": 1, "angle_from_the_leaving_atom": 100}, {"atoms": "Si2–O11", "group": "OH", "length_ang": 1.671, "bond_order": 0.68, "charge": -0.87, "hydrogen_bonds_accepted": 1, "angle_from_the_leaving_atom": 51}], "other_changing_bonds": [{"atoms": "Si5–H27", "length_ang": 1.961, "bond_order": 0.38}, {"atoms": "O12–H27", "length_ang": 1.133, "bond_order": 0.51}]}, {"point": "the products' complex", "molecules": "SiHOF₄⁻ + Ge₂Si₂H₁₀ + 2 H₂O", "free_energy_at_25_C_kJ_per_mol": {"ωB97M-V": -119.2, "PBE0-D3(BJ)": -94.4, "r²SCAN-D4": -114.3, "LC-ωPBE-D3(BJ)": -102.3, "ωB97M-V in C-PCM": -121.0}, "energy_without_thermal_terms_by_ωB97M-V_kJ_per_mol": -192.8, "centre": "Si2", "centre's_charge": 2.04, "centre's_neighbours": [{"atoms": "Si2–Si5", "group": "SiH(Ge)(Ge)(Si), which leaves", "length_ang": 4.445, "bond_order": 0, "charge": 0.08}, {"atoms": "Si2–F1", "group": "F", "length_ang": 1.64, "bond_order": 0.58, "charge": -0.61, "hydrogen_bonds_accepted": 0}, {"atoms": "Si2–F3", "group": "F", "length_ang": 1.642, "bond_order": 0.59, "charge": -0.61, "hydrogen_bonds_accepted": 0}, {"atoms": "Si2–F4", "group": "F", "length_ang": 1.691, "bond_order": 0.52, "charge": -0.65, "hydrogen_bonds_accepted": 0}, {"atoms": "Si2–F9", "group": "F", "length_ang": 1.724, "bond_order": 0.48, "charge": -0.63, "hydrogen_bonds_accepted": 1}, {"atoms": "Si2–O11", "group": "OH", "length_ang": 1.643, "bond_order": 0.75, "charge": -0.94, "hydrogen_bonds_accepted": 0}]}], "barrier": {"at_25_C_kJ_per_mol": {"ωB97M-V": 47.8, "PBE0-D3(BJ)": 49.4, "r²SCAN-D4": 40.1, "LC-ωPBE-D3(BJ)": 68.2, "ωB97M-V in C-PCM": 49.5}, "range_over_the_methods_kJ_per_mol": 28.1, "that_range_as_percent_of_ωB97M-V's_barrier": 59, "by_ωB97M-V_it_runs": "from intermediate 1 to saddle 2", "its_parts_by_ωB97M-V_kJ_per_mol": {"energy_in_a_vacuum": 44.0, "the_continuum": 0.1, "zero_point_energy": -3.7, "thermal_enthalpy": -6.1, "minus_T_times_entropy": 13.5}, "the_same_rise_by_the_structures'_B3LYP-D4_kJ_per_mol": 68.9}, "rates": [{"celsius": 25, "barrier_by_ωB97M-V_kJ_per_mol": 47.8, "log10_of_the_rate_per_second_with_1_mol_per_L_of_etchant": {"ωB97M-V": 4.4, "PBE0-D3(BJ)": 4.1, "r²SCAN-D4": 5.8, "LC-ωPBE-D3(BJ)": 0.8, "ωB97M-V in C-PCM": 4.1}}, {"celsius": 80, "barrier_by_ωB97M-V_kJ_per_mol": 50.2, "log10_of_the_rate_per_second_with_1_mol_per_L_of_etchant": {"ωB97M-V": 5.4, "PBE0-D3(BJ)": 5.2, "r²SCAN-D4": 6.6, "LC-ωPBE-D3(BJ)": 2.4, "ωB97M-V in C-PCM": 5.7}}], "no_reactants'_complex": "By ωB97M-V at 25 °C, the lowest that was found lies above both the separate reactants and a saddle or held point that leads on from it, so it's left out, and the path starts from the separate reactants.", "another_path": {"mechanism": "associative: the centre takes a new group, and the bond breaks afterwards", "points": ["held point 1", "intermediate 1", "saddle 1", "intermediate 2", {"point": "saddle 4", "what": "Between the two ends of its descents, Si2–Si5 breaks.", "unstable_mode_per_cm": "31i", "that_mode_mostly_changes": ["Si2–Si5"], "free_energy_at_25_C_kJ_per_mol": {"ωB97M-V": 21.2, "PBE0-D3(BJ)": 31.7, "r²SCAN-D4": 17.0, "LC-ωPBE-D3(BJ)": 50.7, "ωB97M-V in C-PCM": 10.5}, "energy_without_thermal_terms_by_ωB97M-V_kJ_per_mol": -57.4, "centre": "Si2", "centre's_charge": 2.04, "centre's_neighbours": [{"atoms": "Si2–Si5", "group": "Si(Ge)(Ge)(Si), which leaves", "length_ang": 3.479, "bond_order": 0.1, "charge": -0.43}, {"atoms": "Si2–F1", "group": "F", "length_ang": 1.624, "bond_order": 0.59, "charge": -0.6, "hydrogen_bonds_accepted": 0, "angle_from_the_leaving_atom": 178}, {"atoms": "Si2–F3", "group": "F", "length_ang": 1.647, "bond_order": 0.58, "charge": -0.6, "hydrogen_bonds_accepted": 0, "angle_from_the_leaving_atom": 77}, {"atoms": "Si2–F4", "group": "F", "length_ang": 1.652, "bond_order": 0.56, "charge": -0.62, "hydrogen_bonds_accepted": 0, "angle_from_the_leaving_atom": 83}, {"atoms": "Si2–F9", "group": "F", "length_ang": 1.652, "bond_order": 0.56, "charge": -0.61, "hydrogen_bonds_accepted": 0, "angle_from_the_leaving_atom": 80}, {"atoms": "Si2–O12", "group": "OH₂", "length_ang": 1.782, "bond_order": 0.51, "charge": -0.72, "hydrogen_bonds_accepted": 0, "angle_from_the_leaving_atom": 80}]}, {"point": "intermediate 4", "what": "an intermediate with the bond broken and a new group on the centre", "molecules": "SiH₂OF₄ + Ge₂Si₂H₉⁻ + 2 H₂O", "free_energy_at_25_C_kJ_per_mol": {"ωB97M-V": 5.0, "PBE0-D3(BJ)": 10.2, "r²SCAN-D4": -3.4, "LC-ωPBE-D3(BJ)": 31.4, "ωB97M-V in C-PCM": -4.7}, "energy_without_thermal_terms_by_ωB97M-V_kJ_per_mol": -68.2, "centre": "Si2", "centre's_charge": 2.08, "centre's_neighbours": [{"atoms": "Si2–Si5", "group": "Si(Ge)(Ge)(Si), which leaves", "length_ang": 5.286, "bond_order": 0, "charge": -0.42}, {"atoms": "Si2–F1", "group": "F", "length_ang": 1.672, "bond_order": 0.54, "charge": -0.64, "hydrogen_bonds_accepted": 0, "angle_from_the_leaving_atom": 79}, {"atoms": "Si2–F3", "group": "F", "length_ang": 1.672, "bond_order": 0.54, "charge": -0.64, "hydrogen_bonds_accepted": 0, "angle_from_the_leaving_atom": 98}, {"atoms": "Si2–F4", "group": "F", "length_ang": 1.627, "bond_order": 0.61, "charge": -0.6, "hydrogen_bonds_accepted": 0, "angle_from_the_leaving_atom": 155}, {"atoms": "Si2–F9", "group": "F", "length_ang": 1.627, "bond_order": 0.61, "charge": -0.6, "hydrogen_bonds_accepted": 0, "angle_from_the_leaving_atom": 87}, {"atoms": "Si2–O11", "group": "OH₂", "length_ang": 1.707, "bond_order": 0.58, "charge": -0.74, "hydrogen_bonds_accepted": 0, "angle_from_the_leaving_atom": 38}]}, {"point": "saddle 5", "what": "Between the two ends of its descents, H22 moves from O10 to O12 and H27 moves from O12 to Si5.", "unstable_mode_per_cm": "505i", "that_mode_mostly_changes": ["O12–H22", "O10–H22"], "free_energy_at_25_C_kJ_per_mol": {"ωB97M-V": 5.1, "PBE0-D3(BJ)": 8.0, "r²SCAN-D4": -6.8, "LC-ωPBE-D3(BJ)": 28.6, "ωB97M-V in C-PCM": -4.3}, "energy_without_thermal_terms_by_ωB97M-V_kJ_per_mol": -61.9, "centre": "Si2", "centre's_charge": 2.07, "centre's_neighbours": [{"atoms": "Si2–Si5", "group": "Si(Ge)(Ge)(Si), which leaves", "length_ang": 5.278, "bond_order": 0, "charge": -0.41}, {"atoms": "Si2–F1", "group": "F", "length_ang": 1.632, "bond_order": 0.6, "charge": -0.6, "hydrogen_bonds_accepted": 0, "angle_from_the_leaving_atom": 156}, {"atoms": "Si2–F3", "group": "F", "length_ang": 1.679, "bond_order": 0.53, "charge": -0.65, "hydrogen_bonds_accepted": 0, "angle_from_the_leaving_atom": 80}, {"atoms": "Si2–F4", "group": "F", "length_ang": 1.68, "bond_order": 0.53, "charge": -0.64, "hydrogen_bonds_accepted": 0, "angle_from_the_leaving_atom": 99}, {"atoms": "Si2–F9", "group": "F", "length_ang": 1.631, "bond_order": 0.6, "charge": -0.6, "hydrogen_bonds_accepted": 0, "angle_from_the_leaving_atom": 86}, {"atoms": "Si2–O10", "group": "OH₂", "length_ang": 1.687, "bond_order": 0.62, "charge": -0.79, "hydrogen_bonds_accepted": 0, "angle_from_the_leaving_atom": 38}], "other_changing_bonds": [{"atoms": "O10–H22", "length_ang": 1.203, "bond_order": 0.41}, {"atoms": "O12–H22", "length_ang": 1.208, "bond_order": 0.42}, {"atoms": "O12–H27", "length_ang": 1.027, "bond_order": 0.67}]}, "the products' complex"], "barrier_at_25_C_kJ_per_mol": {"ωB97M-V": 48.0, "PBE0-D3(BJ)": 51.1, "r²SCAN-D4": 43.1, "LC-ωPBE-D3(BJ)": 70.6, "ωB97M-V in C-PCM": 49.5}}, "other_minima": [{"point": "intermediate 5", "what": "an adduct", "molecules": "Ge₂Si₃H₁₀OF₃⁻ + HF + 2 H₂O", "free_energy_at_25_C_kJ_per_mol": {"ωB97M-V": -3.4, "PBE0-D3(BJ)": -1.0, "r²SCAN-D4": -6.3, "LC-ωPBE-D3(BJ)": -0.3, "ωB97M-V in C-PCM": -15.6}, "energy_without_thermal_terms_by_ωB97M-V_kJ_per_mol": -76.5, "centre": "Si2", "centre's_charge": 1.69, "centre's_neighbours": [{"atoms": "Si2–Si5", "group": "Si(Ge)(Ge)(Si), which leaves", "length_ang": 2.348, "bond_order": 0.85, "charge": -0.19}, {"atoms": "Si2–F1", "group": "F", "length_ang": 1.649, "bond_order": 0.59, "charge": -0.6, "hydrogen_bonds_accepted": 0, "angle_from_the_leaving_atom": 122}, {"atoms": "Si2–F3", "group": "F", "length_ang": 1.711, "bond_order": 0.49, "charge": -0.65, "hydrogen_bonds_accepted": 0, "angle_from_the_leaving_atom": 92}, {"atoms": "Si2–F4", "group": "F", "length_ang": 1.756, "bond_order": 0.45, "charge": -0.63, "hydrogen_bonds_accepted": 1, "angle_from_the_leaving_atom": 90}, {"atoms": "Si2–O12", "group": "OH", "length_ang": 1.68, "bond_order": 0.68, "charge": -0.85, "hydrogen_bonds_accepted": 1, "angle_from_the_leaving_atom": 122}]}], "net_reaction": {"about": "That bond's reaction with the neutral reagent, between separate molecules in the continuum with no explicit water, each at 1 mol/L but for water, which is pure. Against eight measured equilibria, ωB97M-V's net reactions are 28 kJ/mol (109%) too favourable for the four in which HF replaces a borate's OH, and 6 (47%) off on average for the rest. Against the NBS tables (Wagman et al., J. Phys. Chem. Ref. Data 11, Suppl. 2, 1982), ωB97M-V in SMD hydrates a lone HF 14 kJ/mol (43%) too weakly, and a water 4 kJ/mol (16%) too strongly, which by itself makes the side with HF too high.", "smiles": "F + F[Si](F)(F)[Si]([SiH3])([GeH3])[GeH3] >> F[Si](F)(F)F + [SiH3][SiH]([GeH3])[GeH3]", "free_energy_at_25_C_kJ_per_mol": {"ωB97M-V": -115.7, "PBE0-D3(BJ)": -97.6, "r²SCAN-D4": -117.4, "LC-ωPBE-D3(BJ)": -99.4, "CCSD(T)": -119.9, "ωB97M-V in C-PCM": -121.8}, "energy_without_thermal_terms_by_ωB97M-V_kJ_per_mol": -102.6}, "other_saddles_or_held_points": {"about": "These are the structures' own B3LYP-D4 energies, with no thermal terms, above the separate reactants. None is on the paths above.", "list": [{"between": ["intermediate 5", "an adduct"], "is_a_saddle": true, "energy_kJ_per_mol": -19.1, "changing_bonds_ang": ["Si–F 2.15", "F–H 1.18", "O–H 1.17"]}, {"between": ["the reactants' complex", "intermediate 5"], "is_a_saddle": false, "energy_kJ_per_mol": -16.6, "changing_bonds_ang": ["Si–O 3.37"]}, {"between": ["intermediate 3", "an adduct"], "is_a_saddle": true, "energy_kJ_per_mol": -0.6, "changing_bonds_ang": ["Si–Si 3.28"]}, {"between": ["the products' complex", "intermediate 2"], "is_a_saddle": true, "energy_kJ_per_mol": 10.7, "changing_bonds_ang": ["Si–Si 3.45", "Si–H 2.27", "O–H 1.02"]}]}, "starts_in_the_search": 8098, "series": ["SiF₃ bound to a larger piece of Si or SiGe, in which what changes is the group that leaves", "SiF₃–Si(SiH₃)(GeH₃)₂ with each etchant"], "structures_ang": {"the separate cluster": ["F -1.769 -1.882 -1.899", "Si -1.074 -0.434 -1.874", "F -0.157 -0.409 -3.194", "F -2.270 0.589 -2.202", "Si 0.058 0.033 0.086", "Si 0.587 2.317 -0.001", "Ge 2.007 -1.364 0.106", "Ge -1.454 -0.488 1.874", "H 1.434 2.602 -1.187", "H 1.330 2.685 1.231", "H -0.657 3.124 -0.083", "H 2.781 -1.103 1.412", "H 2.906 -1.032 -1.099", "H 1.586 -2.843 0.046", "H -1.766 -1.995 1.861", "H -0.783 -0.113 3.208", "H -2.760 0.312 1.714"], "held point 1": ["F 1.032 1.153 -2.497", "Si 0.738 -0.381 -2.105", "F -0.704 -0.690 -2.740", "F 1.745 -1.204 -3.057", "Si 1.015 -0.892 0.138", "Si -0.979 -1.792 0.981", "Ge 2.765 -2.532 0.179", "Ge 1.750 1.087 1.268", "F -1.400 1.007 -0.047", "O -1.841 2.069 2.285", "O -0.995 3.200 -1.400", "O -3.635 0.336 -1.195", "H -0.682 -3.161 1.490", "H -2.018 -1.925 -0.067", "H -1.488 -0.994 2.120", "H 4.052 -1.977 -0.464", "H 3.074 -2.915 1.641", "H 2.346 -3.807 -0.581", "H 1.359 2.365 0.509", "H 3.285 1.048 1.420", "H 1.125 1.119 2.677", "H -1.017 1.954 2.780", "H -1.659 1.644 1.402", "H -1.134 2.361 -0.882", "H -0.258 2.990 -1.992", "H -3.703 -0.626 -1.114", "H -2.772 0.563 -0.750"], "intermediate 1": ["F -0.929 -2.233 1.760", "Si -0.478 -0.598 1.949", "F -2.073 -0.167 1.924", "F 0.065 -0.915 3.467", "Si 0.931 -0.768 0.079", "Si 2.649 -2.241 0.692", "Ge 1.977 1.260 -0.637", "Ge -0.144 -1.765 -1.815", "F -0.080 1.072 2.191", "O -1.959 1.848 -1.543", "O -3.545 -0.201 -0.554", "O -1.093 3.139 0.726", "H 2.108 -3.580 1.051", "H 3.408 -1.726 1.865", "H 3.611 -2.420 -0.429", "H 1.011 2.155 -1.439", "H 3.176 0.938 -1.559", "H 2.513 2.082 0.554", "H -0.909 -0.719 -2.652", "H -1.137 -2.870 -1.398", "H 0.916 -2.407 -2.740", "H -1.171 1.430 -1.923", "H -1.625 2.330 -0.747", "H -2.995 0.522 -0.936", "H -3.180 -0.314 0.339", "H -0.696 2.426 1.269", "H -0.351 3.723 0.505"], "saddle 1": ["F -0.473 2.241 2.137", "Si -0.113 0.712 1.616", "F -1.663 0.505 0.858", "F -0.694 -0.186 2.885", "Si 0.844 0.948 -0.529", "Si -0.437 0.003 -2.242", "Ge 3.095 0.171 -0.706", "Ge 0.950 3.288 -1.041", "F 1.427 0.676 2.339", "O 0.446 -1.794 0.941", "O -3.384 -1.470 0.183", "O -1.802 -3.311 1.463", "H -1.747 0.700 -2.376", "H 0.254 0.111 -3.559", "H -0.722 -1.439 -2.009", "H 3.244 -1.323 -0.343", "H 4.037 0.964 0.230", "H 3.643 0.344 -2.144", "H 1.537 3.566 -2.446", "H 1.835 4.051 -0.026", "H -0.450 3.946 -1.001", "H -2.064 -3.304 2.396", "H -0.327 -2.355 1.192", "H -2.783 -0.716 0.369", "H -3.343 -1.592 -0.777", "H -2.446 -2.711 1.012", "H 1.137 -2.025 1.579"], "intermediate 2": ["F -0.313 0.736 -3.025", "Si 0.823 0.104 -1.942", "F 0.714 -1.494 -2.533", "F 1.133 1.634 -1.214", "Si -0.899 -0.426 -0.329", "Si -2.885 -1.049 -1.402", "Ge -1.573 1.315 1.172", "Ge -0.417 -2.285 1.106", "F 2.086 0.403 -3.025", "O 2.412 0.288 1.713", "O 1.855 2.885 1.076", "O 2.239 -0.592 -0.739", "H -2.667 -2.162 -2.371", "H -3.935 -1.513 -0.448", "H -3.481 0.081 -2.172", "H -0.575 1.511 2.339", "H -2.952 1.042 1.824", "H -1.692 2.685 0.460", "H -1.686 -2.928 1.720", "H 0.483 -1.893 2.306", "H 0.330 -3.418 0.358", "H 2.282 -0.261 0.219", "H 1.677 -0.088 2.224", "H 1.063 3.198 1.539", "H 1.523 2.538 0.221", "H 2.250 -1.563 -0.703", "H 2.206 1.253 1.628"], "saddle 2": ["F 1.224 0.541 4.179", "Si 0.656 0.105 2.723", "F 2.058 -0.467 2.058", "F -0.894 0.649 2.877", "Si -0.207 -0.918 -0.585", "Si -1.442 -1.416 -2.529", "Ge 1.391 0.492 -1.716", "Ge 1.077 -2.959 -0.608", "F 0.145 -1.439 2.974", "O -2.625 1.281 0.276", "O -0.780 3.080 0.918", "O 0.942 1.573 1.775", "H -2.449 -2.500 -2.298", "H -2.247 -0.241 -2.995", "H -0.681 -1.861 -3.741", "H 2.525 1.002 -0.775", "H 2.154 -0.097 -2.943", "H 0.738 1.799 -2.257", "H 0.257 -4.181 -0.099", "H 1.630 -3.415 -1.993", "H 2.330 -2.922 0.313", "H -3.017 1.379 -0.606", "H -1.997 0.520 0.186", "H -1.117 3.663 1.617", "H -1.545 2.488 0.653", "H 1.714 1.587 1.182", "H 0.159 2.258 1.414"], "intermediate 3": ["F -0.032 -2.696 -3.094", "Si -1.348 -2.178 -2.176", "F -2.342 -3.139 -3.044", "F -1.148 -0.655 -2.724", "Si 1.112 0.727 1.060", "Si 2.503 2.176 2.273", "Ge -0.400 2.375 0.161", "Ge 2.511 0.429 -0.878", "F -2.683 -1.657 -1.261", "O -0.852 -1.663 1.598", "O -0.631 -2.722 -0.764", "O -3.059 -0.422 1.140", "H 3.709 1.479 2.819", "H 1.809 2.757 3.464", "H 3.036 3.351 1.515", "H -1.374 2.923 1.246", "H -1.333 1.794 -0.938", "H 0.229 3.647 -0.482", "H 1.815 -0.383 -2.004", "H 3.018 1.727 -1.574", "H 3.804 -0.374 -0.554", "H -0.110 -0.904 1.552", "H -1.742 -1.153 1.533", "H -0.772 -2.142 0.705", "H 0.244 -3.123 -0.885", "H -2.900 0.536 1.109", "H -3.064 -0.712 0.203"], "saddle 3": ["F -0.283 -1.807 2.884", "Si -0.836 -0.223 3.050", "F 0.697 0.333 2.967", "F -1.422 -0.573 4.533", "Si 0.482 -0.108 -1.553", "Si 1.297 -0.020 -3.751", "Ge 2.529 -0.554 -0.367", "Ge -0.447 -2.329 -1.536", "F -1.379 1.381 3.238", "O -0.704 3.344 1.440", "O -1.795 -0.353 1.688", "O -1.711 1.538 -0.155", "H 0.193 0.060 -4.756", "H 2.136 -1.187 -4.162", "H 2.146 1.188 -3.986", "H 3.557 -1.419 -1.153", "H 2.298 -1.313 0.966", "H 3.303 0.737 0.021", "H 0.525 -3.502 -1.851", "H -1.622 -2.495 -2.540", "H -1.060 -2.681 -0.149", "H -0.899 2.798 2.231", "H -1.226 4.154 1.552", "H -1.882 0.844 0.554", "H -1.714 -1.200 1.218", "H -1.321 2.324 0.356", "H -0.865 1.062 -0.740"], "the products' complex": ["F -1.765 -2.561 -0.342", "Si -0.325 -3.244 0.045", "F -0.067 -4.753 -0.550", "F -1.033 -3.922 1.423", "Si -0.758 1.179 0.122", "Si -2.852 2.182 -0.188", "Ge -0.513 0.522 2.407", "Ge 0.969 2.719 -0.482", "F 0.315 -2.616 -1.428", "O 2.718 -0.772 -0.003", "O 0.801 -2.482 0.967", "O 1.686 -0.543 -2.555", "H -3.954 1.243 0.154", "H -3.037 2.619 -1.598", "H -2.974 3.378 0.688", "H 0.948 0.154 2.734", "H -0.921 1.698 3.322", "H -1.415 -0.681 2.748", "H 1.094 2.827 -2.018", "H 2.338 2.280 0.079", "H 0.661 4.126 0.073", "H 2.437 -0.553 -0.923", "H 2.640 0.063 0.484", "H -0.658 -0.009 -0.760", "H 1.456 -1.887 0.531", "H 1.053 -1.226 -2.252", "H 1.155 0.258 -2.679"], "saddle 4": ["F 1.073 -2.901 3.011", "Si 0.479 -1.976 1.816", "F 0.106 -3.087 0.659", "F -1.102 -1.930 2.291", "Si -0.710 -0.007 -0.794", "Si -1.717 1.936 -1.670", "Ge 1.427 0.374 -1.845", "Ge -1.590 -1.502 -2.469", "F 1.895 -1.637 1.034", "O 2.421 1.325 1.830", "O -1.523 1.035 2.400", "O 0.628 -0.364 2.563", "H -1.188 3.181 -1.027", "H -1.577 2.178 -3.143", "H -3.192 1.974 -1.415", "H 2.334 1.344 -1.021", "H 1.425 1.008 -3.271", "H 2.288 -0.913 -1.993", "H -3.104 -1.804 -2.262", "H -1.489 -1.042 -3.957", "H -0.908 -2.901 -2.451", "H 2.433 1.367 0.855", "H 3.325 1.070 2.078", "H -1.346 1.989 2.443", "H 1.384 0.258 2.264", "H -1.550 0.827 1.436", "H -0.221 0.199 2.638"], "intermediate 4": ["F 0.278 -0.757 3.814", "Si -1.299 -0.584 3.289", "F -2.843 -0.448 2.662", "F -1.847 -1.472 4.538", "Si 1.384 0.236 -1.191", "Si 2.826 1.770 -2.239", "Ge -0.006 1.895 -0.114", "Ge -0.071 -0.089 -3.089", "F -1.223 1.025 3.516", "O -2.312 -1.743 -0.185", "O -0.832 -1.344 1.834", "O 1.438 -2.087 1.139", "H 2.181 2.886 -3.003", "H 3.744 1.111 -3.222", "H 3.734 2.448 -1.260", "H 0.598 2.404 1.228", "H -1.412 1.355 0.274", "H -0.306 3.199 -0.918", "H 0.575 -0.928 -4.231", "H -0.628 1.181 -3.803", "H -1.357 -0.897 -2.724", "H -1.889 -1.410 -0.998", "H -3.156 -1.266 -0.131", "H -1.466 -1.478 1.027", "H 0.154 -1.663 1.610", "H 1.607 -1.449 0.381", "H 2.130 -1.895 1.794"], "saddle 5": ["F -0.897 1.110 4.950", "Si -0.471 0.355 3.567", "F -2.047 -0.186 3.360", "F 1.103 0.917 3.732", "Si -0.503 -0.532 -1.636", "Si -0.745 -2.239 -3.232", "Ge 1.237 0.692 -2.769", "Ge 0.951 -1.735 -0.130", "F 0.052 -1.184 3.703", "O -0.591 1.141 2.079", "O 1.381 2.383 0.912", "O -2.360 1.068 0.446", "H -1.599 -3.362 -2.733", "H -1.420 -1.760 -4.479", "H 0.521 -2.890 -3.700", "H 0.728 1.491 -4.004", "H 1.883 1.783 -1.859", "H 2.455 -0.123 -3.299", "H 0.174 -2.721 0.791", "H 1.710 -0.798 0.852", "H 2.069 -2.609 -0.777", "H -1.515 1.094 1.310", "H 0.198 1.624 1.671", "H 1.212 3.335 0.837", "H 1.489 2.077 -0.007", "H -3.104 0.512 0.741", "H -1.912 0.558 -0.325"], "intermediate 5": ["F 1.303 -1.203 -2.656", "Si 0.867 -0.202 -1.421", "F 0.456 1.013 -2.553", "F 1.320 -1.479 -0.305", "Si -1.299 -0.203 -0.516", "Si -1.953 -2.312 0.256", "Ge -1.294 1.284 1.362", "Ge -2.940 0.627 -2.043", "F 2.532 3.129 -1.315", "O 1.624 -1.457 2.393", "O 3.574 0.189 1.348", "O 2.092 0.783 -0.825", "H -1.136 -2.744 1.421", "H -1.808 -3.341 -0.810", "H -3.381 -2.308 0.682", "H -0.721 2.664 0.970", "H -0.436 0.736 2.524", "H -2.722 1.507 1.910", "H -4.367 0.496 -1.462", "H -2.704 2.121 -2.361", "H -2.912 -0.145 -3.381", "H 0.914 -0.916 2.772", "H 1.378 -1.550 1.448", "H 2.947 -0.352 1.886", "H 3.704 1.006 1.852", "H 2.333 2.164 -1.136", "H 2.628 0.493 -0.038"]}, "run_times": ["search by a learned potential (OrbMol-v2) plus a model of solvation (27 atoms): 694 s on 32 vCPUs (Intel Xeon).", "convergence of saddles, with the descents to their ends, by B3LYP-D4 in C-PCM water, in PySCF, 11 runs (27 atoms): 652 to 1,722 s each on 16 vCPUs (AMD EPYC, Intel Xeon).", "relaxation of the lowest candidates by B3LYP-D4 in C-PCM water, in PySCF, 7 runs (27 atoms): 537 to 1,074 s each on 16 vCPUs (AMD EPYC, Intel Xeon).", "vibrations by B3LYP-D4 in C-PCM water, in PySCF, 13 runs (27 atoms): 703 to 1,072 s each on 32 vCPUs (AMD EPYC, Intel Xeon).", "def2-TZVPD single points in PySCF, in four functionals in SMD water, and in ωB97M-V also in C-PCM and a vacuum, 16 runs (27 atoms): 586 to 956 s each on 8 vCPUs (AMD EPYC, Intel Xeon).", "search by a learned potential (OrbMol-v2) plus a model of solvation, 3 runs (10 to 17 atoms): 23 to 170 s each on 16 vCPUs (AMD EPYC, Intel Xeon).", "relaxation of the lowest candidates by B3LYP-D4 in C-PCM water, in PySCF (17 atoms): 269 s on 8 vCPUs (Intel Xeon).", "vibrations by B3LYP-D4 in C-PCM water, in PySCF, 2 runs (14 to 17 atoms): 206 to 373 s each on 16 vCPUs (AMD EPYC, Intel Xeon).", "relaxation of the lowest candidates by B3LYP-D4 in C-PCM water, in PySCF, 4 runs (2 to 14 atoms): 12 to 149 s each on 4 vCPUs (AMD EPYC, Intel Xeon).", "vibrations by B3LYP-D4 in C-PCM water, in PySCF, 3 runs (2 to 10 atoms): 7 to 75 s each on 4 vCPUs (AMD EPYC, Intel Xeon).", "search by a learned potential (OrbMol-v2) plus a model of solvation, 2 runs (2 to 5 atoms): 11 to 22 s each on 4 vCPUs (AMD EPYC, Intel Xeon).", "def2-TZVPD single points in PySCF, in four functionals in SMD water, and in ωB97M-V also in C-PCM and a vacuum, 5 runs (2 to 17 atoms): 11 to 375 s each on 4 vCPUs (AMD EPYC, Intel Xeon)."]}